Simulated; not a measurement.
{"formula": "Cr4MnGa", "space_group": "C2/m", "property": "relaxed structure and formation energy", "method": {"name": "r²SCAN", "program": "dft", "known_error": "On magnetic metals in our tests, it missed measured formation enthalpies by 0.08 eV per atom and volumes by 2% on average. Its competing phases and elements may have used any of our builds. Put on one zero, their energies agreed within 0.13 meV per atom in nine of ten, but about one magnetic run in fifty ended in another state."}, "notes": ["A learned potential took the relaxation's first steps, and DFT finished it. No distortion of lower symmetry was looked for, except any that an order of spins or orbitals brings, so the crystal may be unstable against one.", "The hull is built from a list of measured and predicted phases of these elements, in the same method. Most of those were relaxed by a learned potential and then loosely by DFT, which in a few left the potential's cell as it was.", "In our tests the cohesive energies of 22 transition metals missed by 0.4 eV per atom on average, and a compound carries its elements' errors in proportion.", "The states at the Fermi level are averaged over about 0.1 eV.", "A label such as Cr1 counts that element's sites, in the structure's order.", "Our list of phases has no other structure of this formula, so none was compared.", "r²SCAN puts the magnetic metals Cr, Fe and Co too low in energy beside many of their compounds, so one that has been made can seem unstable, most of all where that element is among its competing phases. In our tests, the formation energies of CoSb, Co₂P, Zr₂Co, HfCo₂, FeGe, FeSi and Cr₃Si lay about 0.1 to 0.2 eV per atom above measured ones, but those of Pt's alloys with Cr or Fe (CrPt₃, FePt, FePt₃ and Fe₃Pt) lay about as far below.", "r²SCAN can give a metal moments that are too large, or that the real one lacks, and can choose the wrong order.", "r²SCAN's large moments on Cr made several metals' volumes over 5% too large in our tests."], "structure": {"cell": {"a": 8.983, "b": 4.233, "c": 5.192, "beta": 124.51}, "sites": [["Cr", "4i", 0.3274, 0, 0.1545], ["Cr", "4i", 0.3391, 0, 0.6643], ["Mn", "2a", 0, 0, 0], ["Ga", "2c", 0, 0, 0.5]], "relaxed_in": "r²SCAN", "before_relaxation": {"source": "a calculated one from the Alexandria database", "space_group": "C2/m", "cell": {"a": 8.621, "b": 4.038, "c": 4.953, "beta": 124.9}, "sites": [["Cr", "4i", 0.3228, 0, 0.1467], ["Cr", "4i", 0.341, 0, 0.6626], ["Mn", "2a", 0, 0, 0], ["Ga", "2c", 0, 0, 0.5]]}}, "values": {"formation_energy_eV_per_atom": -0.028, "energy_above_hull_meV_per_atom": 51, "cohesive_energy_eV_per_atom": 3.36, "band_gap_eV": 0.0, "states_at_fermi_level_per_eV_per_atom": 0.74, "unenhanced_sommerfeld_coefficient_mJ_per_K2_per_mol_of_atoms": 1.73, "density_g_per_cm3": 6.79, "volume_Å3_per_atom": 13.56, "magnetic_order": "antiferromagnetic", "kind_of_order_is_decided_in_this_method": true, "net_moment_μB_per_formula_unit": 0.0, "dimensions_of_bonding": 3, "is_polar": false, "nearest_neighbours_Å": {"Cr–Cr": 2.54, "Cr–Mn": 2.57, "Mn–Ga": 2.6}, "neighbours": {"Cr1": "7 Cr (5 at 2.54 to 2.61 and 2 at 3.03 Å), 3 Mn (1 at 2.57 and 2 at 2.99 Å) and 3 Ga (2 at 2.64 and 1 at 2.98 Å)", "Cr2": "8 Cr (5 at 2.58 to 2.62 and 3 at 3.01 to 3.03 Å), 3 Mn (2 at 2.60 and 1 at 3.04 Å) and 3 Ga (1 at 2.66 and 2 at 2.95 Å)", "Mn": "12 Cr (6 at 2.57 to 2.60 and 6 at 2.99 to 3.04 Å) and 2 Ga at 2.60 Å", "Ga": "2 Mn at 2.60 Å and 12 Cr at 2.64 to 2.98 Å"}, "lowest_mixture_of_other_formulas": [{"formula": "Cr", "share_of_atoms": 0.667}, {"formula": "MnGa", "space_group": "P4/mmm", "share_of_atoms": 0.333, "formation_energy_eV_per_atom": -0.236, "structure_is_from": "the Materials Project"}], "energy_above_that_mixture_meV_per_atom": 51}, "notes_on_the_results": {"notes": ["The formation energy is relative to antiferromagnetic bcc Cr, antiferromagnetic δ-Mn (lower in r²SCAN than its usual form) and α-Ga."]}, "run_times": {"relaxation_and_ground_state": ["The learned potential PET-OMat, first guess at the structure, which DFT may not use (6 atoms): 10 s on 4 vCPUs (Intel Xeon).", "r²SCAN single point, 4 runs (6 atoms, spin-polarised): from 32 s (135 k-points) to 2.3 min (576 k-points, light settings) on 4 vCPUs (AMD EPYC), summing to 5.1 min.", "r²SCAN relaxation, 9 runs (spin-polarised): from 17 s (12 atoms, 240 k-points, 6 steps) to 44 s (6 atoms, 480 k-points, 17 steps) on 16 vCPUs (AMD EPYC), summing to 4.0 min.", "r²SCAN single point, 18 runs (6 atoms, light settings): from 12 s (600 k-points) to 67 s (600 k-points, spin-polarised) on 4 vCPUs (AMD EPYC), summing to 9.0 min.", "r²SCAN single point, 27 runs (spin-polarised): from 9 s (12 atoms, 300 k-points, light settings) to 22 s (12 atoms, 576 k-points) on 16 vCPUs, summing to 6.4 min.", "r²SCAN single point with band energies (12 atoms, 540 k-points, bands at 366 k-points, spin-polarised): 40 s on 16 vCPUs (AMD EPYC).", "Together these used 3.9 vCPU-hours."]}}